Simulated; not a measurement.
{"formula": "CuTaO3", "space_group": "C2/m", "property": "surface energy and band edges", "of": {"face": "(0 0 1)", "termination": "half a plane of Cu, with O at 0.14 Å beneath it as cut"}, "method": {"name": "r²SCAN on a slab, with HSE06 for the band edges that are marked so", "program": "dft", "known_error": "In our tests on ten faces, ionisation energies were on average 0.4 eV off in HSE06 and 0.8 in r²SCAN, and up to 1.1 and 1.7 too low (MgO), and seven faces' affinities 0.3 and 0.4 eV off on average, and up to 0.9 and 1.2; the surface energy is untested."}, "notes": ["The cut leaves half of one plane on each side, and a face that ends in a whole plane can have very different values.", "The cut breaks 9.8 Cu–O (1.79 to 1.87 Å) bonds per nm², for the two new faces together.", "The slab is bare and stoichiometric. A learned potential (PET-OMat) chose its cut and starting positions, from which r²SCAN relaxed it, with its middle held. A reconstruction may have been missed.", "The values leave out spin–orbit coupling.", "The remaining notes are on the crystal's structure and ground state.", "r²SCAN binds monovalent Cu in oxides too weakly against divalent Cu and the metal, by about 0.1 eV for each Cu atom in our test against measurement. So it makes Cu₂O unstable against CuO and Cu, though the real one is stable.", "r²SCAN puts Cu's and Ag's filled d levels too high, so such a compound's gap is typically 0.8 to 1.5 eV too narrow, and can close."], "caution": "Some of these results are doubtful; see the notes after them.", "structure": {"cell": {"a": 9.523, "b": 8.534, "c": 6.762, "beta": 90.21}, "sites": [["Cu", "4g", 0, 0.1542, 0], ["Cu", "4i", 0.2187, 0, 0.2034], ["Ta", "4h", 0, 0.2005, 0.5], ["Ta", "4i", 0.252, 0, 0.7294], ["O", "4i", 0.1287, 0, 0.4431], ["O", "4i", 0.3185, 0, 0.9793], ["O", "8j", 0.0958, 0.1631, 0.7588], ["O", "8j", 0.1312, 0.3386, 0.3915]], "relaxed_in": "r²SCAN", "starting_structure": "a calculated one from the Materials Project", "slab": {"atoms": 120, "thickness_A": 20.3, "surface_cell": {"a": 6.39, "b": 12.79, "gamma": 83.7}}}, "values": {"surface_energy_J_per_m2": 0.84, "ionisation_energy_eV": 5.48, "electron_affinity_eV": 3.69, "ionisation_energy_hse06_eV": 6.17, "electron_affinity_hse06_eV": 3.29, "gap_at_face_eV": 1.79, "tensile_surface_stress_averaged_over_directions_N_per_m": 1.2, "outer_atoms_move_out_from_slab_middle_A": {"Cu": -0.67}}, "ground_state": {"method": "r²SCAN", "program": "dft", "energy_above_hull_meV_per_atom": 42, "magnetic_order": "none"}, "notes_on_the_results": {"notes": ["Relaxing forms new Cu–O bonds of 1.86 Å in place of severed ones.", "It moves Cu atoms by up to 1.4 Å, so the values are of a face that has rearranged, and may no longer end as it was cut.", "The remaining notes are on the crystal's structure and ground state.", "Learned potentials relaxed some other structures of this formula and put them higher, and DFT didn't calculate them, so one may still be lower."]}, "run_times": {"this_property": ["The learned potential PET-OMat, first guess at the structure, which DFT may not use (20 atoms): 9 s on 4 vCPUs (Intel Xeon).", "The learned potential PET-OMat, screening and relaxations of candidate slabs, 4 runs: from 3.2 min (at most 128 atoms, 1 face) to 13 min (at most 128 atoms, 14 faces) on 16 vCPUs, summing to 31 min.", "r²SCAN relaxation in a fixed cell (40 atoms, 9 k-points, cell with vacuum, 6 steps): 53 s on 4 vCPUs (AMD EPYC).", "r²SCAN relaxation in a fixed cell (60 atoms, 9 k-points, cell with vacuum, 7 steps): 5 s on one H100 GPU.", "r²SCAN relaxation in a fixed cell, 2 runs (6 k-points, cell with vacuum): 71 s (80 atoms, 8 steps) and 96 s (120 atoms, 7 steps) on 16 vCPUs.", "r²SCAN single point, 6 runs: from 12 s (20 atoms, 48 k-points) to 99 s (80 atoms, 8 k-points, cell with vacuum) on 4 vCPUs, summing to 4.4 min.", "r²SCAN single point (60 atoms, 25 k-points, cell with vacuum): 40 s on 16 vCPUs (AMD EPYC).", "r²SCAN single point (120 atoms, 8 k-points, cell with vacuum): 5 s on one H100 GPU.", "r²SCAN single point with band energies (60 atoms, 25 k-points, bands at 20 k-points, cell with vacuum): 5 s on one H100 GPU.", "r²SCAN single point with band energies (120 atoms, 8 k-points, bands at 17 k-points, cell with vacuum): 1.7 min on 16 vCPUs (AMD EPYC).", "r²SCAN single point with band energies (20 atoms, 30 k-points, bands at 1 k-point): 9 s on 4 vCPUs (AMD EPYC).", "HSE06 single point with band energies (20 atoms, 45 k-points, bands at 4 k-points): 42 s on 16 vCPUs (AMD EPYC).", "r²SCAN single point with band energies (20 atoms, 45 k-points, bands at 1 k-point): 18 s on 4 vCPUs (Intel Xeon).", "r²SCAN single point with band energies (100 atoms, 12 k-points, bands at 17 k-points, cell with vacuum): 92 s on 16 vCPUs (AMD EPYC).", "r²SCAN single point, 5 runs (cell with vacuum): from 9 s (60 atoms, 4 k-points) to 44 s (100 atoms, 12 k-points) on 16 vCPUs, summing to 1.8 min.", "HSE06 single point, 3 runs (cell with vacuum): from 43 s (40 atoms, 9 k-points) to 82 s (80 atoms, 2 k-points) on 16 vCPUs, summing to 3.0 min.", "r²SCAN relaxation in a fixed cell, 2 runs (6 k-points, cell with vacuum): 23 s (60 atoms, 7 steps) and 39 s (100 atoms, 6 steps) on 16 vCPUs (AMD EPYC).", "Together these used 12 vCPU-hours and 14 s of an H100.", "These runs were for 3 cuts of its faces together."]}}